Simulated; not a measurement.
{"formula": "La2AlN3", "space_group": "C2/c", "property": "phonon spectrum", "method": {"name": "harmonic phonons by finite displacements in r²SCAN", "program": "The DFT code for the forces and phonopy 4.13 for the interpolation, with our own scripts for the force constants and sums", "known_error": "In our tests of r²SCAN on insulators without moments, the highest optical frequency at Γ, without any longitudinal shift, was typically 1.3% from the measured one (91 crystals) and the entropy at 298 K 1.2% (62), with nine in ten within about 6 and 4%, but one soft polar mode was 30% too low."}, "notes": ["The force constants are from frozen waves at 6 distinct wavevectors, on a superlattice that is at least 11 Å across.", "The LO–TO splitting is from Born charges and ε∞ found by perturbation theory with r²SCAN.", "The optical frequencies at Γ are without the shift of the longitudinal modes.", "The sums over the modes are given whether or not the crystal survives to each temperature, and leave out anharmonicity and thermal expansion.", "An instability between the calculated wavevectors could be missed, as could a weak one to a uniform strain.", "The Debye temperature is that of a Debye spectrum with the same mean frequency, and can lie far from the usual one, which rests on the sound waves.", "The dispersion's lines are in the reciprocal axes of the conventional cell, and run from Γ up to the wave that doubles the primitive cell. A point with * is interpolated, which is least sure for the lowest branches, and can make a real mode imaginary. At ζ = 0 the longitudinal modes have their shift for that direction.", "Wavevectors q are in the reciprocal axes of the conventional cell. After ≡ comes the shortest equivalent one.", "The remaining notes are on the crystal's structure and ground state.", "The gap in r²SCAN is typically 20 to 30% too narrow, by our tests."], "values": {"has_imaginary_modes": false, "highest_frequency_cm-1": 888, "optical_frequencies_at_gamma_cm-1": [68, 75, 81, 90, 92, 103, 106, 107, 109, 113, 116, 130, 134, 135, 145, 146, 151, 154, 155, 163, 167, 169, 189, 191, 199, 205, 224, 231, 236, 243, 268, 273, 278, 282, 295, 296, 304, 322, 329, 354, 368, 376, 388, 392, 400, 400, 420, 432, 444, 446, 474, 476, 500, 504, 521, 536, 537, 561, 563, 568, 569, 593, 621, 621, 678, 719, 722, 865, 874], "highest_longitudinal_frequency_at_gamma_cm-1": 888, "frequencies_at_zone_boundary_cm-1": {"q = (0, 0, 1/2)": [46, 46, 47, 47, 84, 84, 90, 90, 101, 101, 111, 111, 114, 114, 124, 124, 133, 133, 145, 145, 156, 156, 171, 171, 175, 175, 197, 197, 218, 218, 249, 249, 269, 269, 278, 278, 297, 297, 314, 314, 324, 324, 374, 374, 381, 381, 388, 388, 413, 413, 452, 452, 461, 461, 499, 499, 516, 516, 536, 536, 563, 563, 569, 569, 621, 621, 676, 676, 722, 722, 875, 875], "q = (1, 0, 0) ≡ (0, 1, 0)": [56, 66, 74, 83, 90, 92, 92, 95, 100, 105, 107, 108, 117, 125, 127, 130, 133, 142, 149, 157, 158, 159, 163, 170, 176, 178, 191, 204, 206, 213, 213, 238, 243, 248, 265, 282, 285, 294, 300, 315, 329, 332, 339, 355, 374, 376, 389, 390, 406, 412, 435, 443, 455, 469, 474, 489, 502, 507, 537, 560, 574, 588, 588, 591, 621, 634, 653, 662, 716, 718, 867, 869], "q = (1, 0, 1/2) ≡ (0, 1, 1/2)": [61, 61, 84, 84, 90, 90, 93, 93, 105, 105, 108, 108, 118, 118, 133, 133, 137, 137, 149, 149, 163, 163, 170, 170, 175, 175, 186, 186, 217, 217, 220, 220, 257, 257, 274, 274, 292, 292, 303, 303, 328, 328, 353, 353, 369, 369, 388, 388, 409, 409, 441, 441, 462, 462, 482, 482, 504, 504, 547, 547, 582, 582, 588, 588, 643, 643, 645, 645, 717, 717, 868, 868], "q = (1/2, 1/2, 0)": [66, 71, 78, 79, 86, 89, 89, 92, 96, 97, 102, 106, 114, 124, 131, 136, 137, 139, 142, 152, 165, 168, 169, 170, 195, 199, 203, 203, 223, 237, 244, 246, 254, 288, 297, 303, 305, 312, 316, 319, 335, 350, 364, 367, 374, 377, 388, 391, 398, 403, 447, 452, 461, 462, 486, 492, 510, 521, 534, 551, 572, 573, 580, 595, 612, 617, 628, 637, 740, 745, 874, 877], "q = (1/2, 1/2, 1/2)": [70, 71, 72, 78, 87, 87, 92, 92, 99, 99, 101, 101, 124, 124, 126, 126, 138, 145, 146, 153, 162, 167, 173, 174, 188, 198, 200, 208, 219, 235, 235, 240, 271, 285, 292, 301, 309, 314, 324, 329, 334, 348, 354, 364, 369, 375, 383, 395, 420, 422, 435, 441, 456, 459, 474, 501, 519, 520, 538, 546, 570, 578, 578, 593, 611, 624, 630, 631, 742, 743, 875, 876]}, "dispersion_cm-1": {"(ζ, 0, 0)": {"ζ = 0": [0, 0, 0, 68, 75, 81, 90, 92, 103, 106, 108, 109, 113, 116, 130, 133, 135, 145, 146, 154, 154, 155, 167, 169, 189, 191, 199, 205, 224, 231, 236, 243, 259, 272, 273, 278, 282, 295, 296, 313, 322, 329, 354, 368, 376, 392, 395, 400, 420, 432, 444, 446, 472, 476, 487, 500, 504, 521, 536, 537, 561, 568, 569, 574, 600, 621, 621, 678, 722, 744, 874, 878], "ζ = 1/2*": [66, 69, 77, 78, 83, 86, 92, 93, 99, 101, 105, 111, 111, 116, 121, 123, 136, 141, 154, 156, 167, 168, 172, 175, 195, 198, 202, 214, 224, 233, 240, 252, 265, 282, 286, 297, 306, 311, 313, 330, 341, 355, 364, 368, 370, 375, 382, 383, 399, 416, 442, 448, 452, 471, 480, 495, 510, 523, 538, 543, 570, 575, 594, 596, 606, 618, 622, 636, 740, 744, 875, 877], "ζ = 1": [56, 66, 74, 83, 90, 92, 92, 95, 100, 105, 107, 108, 117, 125, 127, 130, 133, 142, 149, 157, 158, 159, 163, 170, 176, 178, 191, 204, 206, 213, 213, 238, 243, 248, 265, 282, 285, 294, 300, 315, 329, 332, 339, 355, 374, 376, 389, 390, 406, 412, 435, 443, 455, 469, 474, 489, 502, 507, 537, 560, 574, 588, 588, 591, 621, 634, 653, 662, 716, 718, 867, 869]}, "(0, ζ, 0)": {"ζ = 0": [0, 0, 0, 68, 75, 81, 90, 92, 103, 106, 107, 109, 113, 116, 130, 134, 135, 146, 147, 151, 154, 156, 163, 167, 169, 189, 199, 205, 224, 231, 236, 243, 257, 268, 273, 278, 282, 295, 304, 322, 329, 347, 354, 368, 377, 388, 392, 400, 400, 432, 432, 444, 447, 474, 476, 504, 507, 521, 537, 557, 561, 563, 568, 593, 621, 621, 658, 696, 719, 722, 865, 874], "ζ = 1/2*": [35, 47, 68, 80, 81, 86, 92, 95, 96, 105, 105, 116, 116, 122, 129, 132, 136, 139, 144, 148, 150, 159, 160, 170, 171, 190, 192, 202, 222, 222, 228, 240, 241, 260, 268, 270, 291, 292, 308, 316, 330, 339, 355, 357, 373, 386, 390, 390, 408, 421, 432, 445, 452, 470, 476, 496, 507, 511, 540, 553, 563, 572, 580, 597, 622, 632, 651, 683, 717, 720, 866, 871], "ζ = 1": [56, 66, 74, 83, 90, 92, 92, 95, 100, 105, 107, 108, 117, 125, 127, 130, 133, 142, 149, 157, 158, 159, 163, 170, 176, 178, 191, 204, 206, 213, 213, 238, 243, 248, 265, 282, 285, 294, 300, 315, 329, 332, 339, 355, 374, 376, 389, 390, 406, 412, 435, 443, 455, 469, 474, 489, 502, 507, 537, 560, 574, 588, 588, 591, 621, 634, 653, 662, 716, 718, 867, 869]}, "(0, 0, ζ)": {"ζ = 0": [0, 0, 0, 68, 75, 81, 90, 92, 103, 106, 109, 113, 113, 118, 130, 133, 135, 145, 146, 151, 154, 155, 166, 167, 169, 189, 191, 205, 223, 224, 231, 236, 267, 273, 278, 282, 295, 296, 303, 322, 329, 334, 354, 368, 376, 389, 392, 400, 404, 420, 444, 446, 466, 476, 500, 500, 504, 521, 536, 537, 561, 564, 568, 569, 621, 621, 676, 678, 722, 722, 874, 875], "ζ = 1/4*": [24, 25, 46, 62, 66, 84, 90, 95, 103, 105, 109, 112, 114, 119, 128, 129, 134, 134, 145, 148, 156, 156, 167, 171, 172, 183, 193, 202, 219, 220, 238, 247, 269, 271, 277, 278, 296, 301, 302, 322, 324, 331, 362, 371, 376, 385, 394, 396, 405, 419, 445, 452, 461, 471, 499, 500, 510, 520, 536, 536, 561, 565, 566, 570, 621, 621, 676, 677, 722, 722, 874, 875], "ζ = 1/2": [46, 46, 47, 47, 84, 84, 90, 90, 101, 101, 111, 111, 114, 114, 124, 124, 133, 133, 145, 145, 156, 156, 171, 171, 175, 175, 197, 197, 218, 218, 249, 249, 269, 269, 278, 278, 297, 297, 314, 314, 324, 324, 374, 374, 381, 381, 388, 388, 413, 413, 452, 452, 461, 461, 499, 499, 516, 516, 536, 536, 563, 563, 569, 569, 621, 621, 676, 676, 722, 722, 875, 875]}}, "density_of_states": {"bin_width_cm-1": 50, "percent_of_modes": [1, 12, 14, 10, 8, 7, 8, 7, 6, 5, 5, 6, 5, 1, 3, 0, 0, 3]}, "mean_frequency_cm-1": 326, "mean_frequency_by_element_cm-1": {"La": 127, "Al": 433, "N": 424}, "debye_temperature_of_the_mean_frequency_K": 626, "widest_gap_cm-1": 117, "branch_groups": [{"branches": 68, "range_cm-1": [0, 696], "kinetic_energy_percent": {"N": 48, "La": 35, "Al": 17}}, {"branches": 2, "range_cm-1": [716, 748], "kinetic_energy_percent": {"N": 84, "Al": 16}}, {"branches": 2, "range_cm-1": [865, 888], "kinetic_energy_percent": {"N": 86, "Al": 14}}], "zero_point_energy_meV_per_atom": 60.7, "vibrational_free_energy_meV_per_atom": {"50 K": 60, "100 K": 58, "200 K": 47, "298 K": 28, "600 K": -68, "1000 K": -252}, "vibrational_entropy_J_per_K_mol_atoms": {"50 K": 1.9, "100 K": 6.4, "200 K": 15.2, "298 K": 22.4, "600 K": 37.7, "1000 K": 49.9}, "isochoric_heat_capacity_J_per_K_mol_atoms": {"50 K": 4.1, "100 K": 9.4, "200 K": 16.2, "298 K": 19.7, "600 K": 23.3, "1000 K": 24.3}, "isochoric_specific_heat_at_298_K_J_per_g_K": 0.341, "mean_on_site_force_constant_N_per_m": {"La": 161, "Al": 340, "N": 177}, "rms_displacement_along_one_axis_at_298_K_Å": {"La": 0.073, "Al": 0.063, "N": 0.085}, "rms_displacement_along_one_axis_at_0_K_Å": {"La": 0.034, "Al": 0.042, "N": 0.06}, "rms_displacement_by_axis_at_298_K_Å": {"La": {"a": 0.081, "b": 0.069, "c": 0.069}, "Al": {"a": 0.064, "b": 0.064, "c": 0.06}, "N": {"a": 0.092, "b": 0.084, "c": 0.079}}}, "structure": {"cell": {"a": 5.668, "b": 10.857, "c": 11.972, "beta": 92.86}, "sites": [["La", "8f", 0.2434, 0.1053, 0.425], ["La", "8f", 0.2438, 0.206, 0.8502], ["Al", "8f", 0.2363, 0.4994, 0.3347], ["N", "4e", 0, 0.5855, 0.25], ["N", "4e", 0, 0.9995, 0.25], ["N", "8f", 0.178, 0.3285, 0.369], ["N", "8f", 0.2213, 0.0984, 0.0341]], "relaxed_in": "r²SCAN", "starting_structure": "a calculated one from the Alexandria database"}, "ground_state": {"method": "r²SCAN", "program": "dft", "energy_above_hull_meV_per_atom": 0, "magnetic_order": "none"}, "notes_on_the_results": {"notes": ["The zone's boundary is listed only where a wave doubles the cell. The softest mode there has 84% of its kinetic energy on La."]}, "run_times": {"this_property": ["r²SCAN single point, 170 runs: from 9 s (24 atoms, 64 k-points) to 2.0 min (48 atoms, 32 k-points) on 16 vCPUs, summing to 56 min.", "r²SCAN DFPT permittivity and Born charges with their ground state (24 atoms, 48 k-points, further k-points of its own for the field's response): 48 s on 16 vCPUs (Intel Xeon).", "phonopy, phonon spectrum and thermal properties from given force constants (24 atoms): 11 s on 4 vCPUs (AMD EPYC).", "phonopy, phonon density of states from given force constants (24 atoms): 5 s on 4 vCPUs (AMD EPYC).", "phonopy, phonon dispersion from given force constants (24 atoms): 2 s on 4 vCPUs (AMD EPYC).", "Together these used 15 vCPU-hours."]}}